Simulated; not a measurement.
{"formula": "WRuB", "space_group": "Pnma", "property": "orbital make-up of the electronic states", "method": {"name": "r²SCAN, with Löwdin's projections of the states", "program": "our DFT code", "known_error": "In our tests on 61 crystals, our DFT code and VASP agreed within 0.05 eV on a centre and 1 point on a share nine times in ten, but another choice of orbitals often changes a share by 10 to 60% of itself, and typically moves a centre by 0.1 eV, or by 0.3 for an early metal's d and 0.7 for a metal's p."}, "notes": ["Our DFT code projects the states on free atoms' orbitals, made orthogonal by Löwdin's method, and our own script averages over energy, so counts and shares are approximate.", "A shell's centre is the mean energy of the middle 80% of its filled states, over all its element's atoms, and its marks are the means around their 10% and 90% points. Its count includes its share of the bonds, so a formally empty shell has one too.", "Energies are from the Fermi level, and states are counted down to −12 eV, or −17 for W 5d and B 2p. A shell may have gaps between its marks, so its centre is a mean and needn't be a level. Weight in a distant band can pull a mark far out, and the centre too.", "Densities of states are of both spins, and are converged to about 5%, except beside narrow peaks and in dips. Those at the Fermi level are averaged over about 0.1 eV, so beside a steep edge they take in its tail.", "The rest of the states lies in shells that aren't named, such as most elements' outer s, or in no orbital, as between the atoms. Most metals' empty p shells aren't projected on, so their neighbours' counts and shares take in part of that weight.", "These states are calculated without spin–orbit coupling, which would split W 5d."], "structure": {"cell": {"a": 6.872, "b": 2.822, "c": 7.228}, "sites": [["W", "4c", 0.0122, 0.25, 0.1724], ["Ru", "4c", 0.169, 0.25, 0.5322], ["B", "4c", 0.2624, 0.25, 0.8224]], "relaxed_in": "r²SCAN", "starting_structure": "a calculated one, made by putting other elements into a structure from the Materials Project or the Crystallography Open Database and relaxing it with the learned potential PET-OMat"}, "values": {"filled_shells": {"W 5d": {"electrons_per_atom": 4.8, "centre_eV": -3.18, "lower_mark_eV": -6.9, "upper_mark_eV": -0.7}, "Ru 4d": {"electrons_per_atom": 7.1, "centre_eV": -3.43, "lower_mark_eV": -6.4, "upper_mark_eV": -1.0}, "B 2p": {"electrons_per_atom": 2.5, "centre_eV": -4.39, "lower_mark_eV": -7.1, "upper_mark_eV": -1.5}}, "states_at_the_fermi_level_per_eV_per_atom": 0.43, "mean_states_per_eV_per_atom_in_ranges_from_the_fermi_level": {"−1.5 to 0 eV": 0.61, "−0.3 to 0 eV": 0.42, "0 to 0.3 eV": 0.42, "0 to 1.5 eV": 0.5}, "shares_at_the_fermi_level_percent": {"W 5d": 43, "Ru 4d": 41, "B 2p": 9, "the rest": 7}, "states_at_the_fermi_level_per_eV_per_atom_of_its_element": {"W 5d": 0.55, "Ru 4d": 0.53, "B 2p": 0.12}}, "ground_state": {"method": "r²SCAN", "program": "our DFT code", "energy_above_hull_meV_per_atom": 51, "magnetic_order": "none"}, "notes_on_the_results": {"notes": ["Within 1.5 eV of the Fermi level the density of states, per eV and atom and averaged over about 0.1 eV, is highest (0.98) at −0.85 eV. It stays above half of that from −1.58 to −0.38 eV, which reaches beyond those 1.5 eV. Within 1.5 eV of the Fermi level it is lowest (0.40) at −0.15 eV.", "The remaining notes are on the crystal's structure and ground state.", "Another structure of this formula, one from Alexandria in space group C2/m, lies 19 meV per atom below the crystal."]}, "run_times": {"this_property": ["Our DFT code, r²SCAN single point with density of states (12 atoms, 325 k-points, 2,070-point k-mesh for the density of states): 24 s on 16 vCPUs (AMD EPYC)."]}}